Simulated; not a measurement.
{"formula": "Y5ZrSb6", "space_group": "C2/m", "property": "relaxed structure and formation energy", "method": {"name": "r²SCAN+rVV10", "program": "dft"}, "notes": ["A learned potential took the relaxation's first steps, and DFT finished it. No distortion of lower symmetry was looked for, except any that an order of spins or orbitals brings, so the crystal may be unstable against one.", "The values with spin–orbit coupling rest on a further run, with no atom moved. All the others leave it out.", "The hull is built from a list of measured and predicted phases of these elements, in the same method. Most of those were relaxed by a learned potential and then loosely by DFT, which in a few left the potential's cell as it was.", "In our tests the cohesive energies of 22 transition metals missed by 0.4 eV per atom on average, and a compound carries its elements' errors in proportion.", "The states at the Fermi level are averaged over about 0.1 eV.", "A label such as Y1 counts that element's sites, in the structure's order.", "The formation energy is relative to hcp Y (ferromagnetic in r²SCAN+rVV10, unlike the real metal; the moments lower that metal by about 40 meV per Y atom), ω-Zr (lower in r²SCAN+rVV10 than its usual form) and rhombohedral Sb.", "Our list of phases has no other structure of this formula, so none was compared."], "values": {"formation_energy_eV_per_atom": -1.288, "energy_above_hull_meV_per_atom": 22, "cohesive_energy_eV_per_atom": 4.99, "band_gap_eV": 0.0, "states_at_fermi_level_per_eV_per_atom": 0.22, "unenhanced_sommerfeld_coefficient_mJ_per_K2_per_mol_of_atoms": 0.53, "density_g_per_cm3": 6.14, "volume_Å3_per_atom": 28.52, "magnetic_order": "none", "formation_energy_with_spin_orbit_eV_per_atom": -1.29, "band_gap_with_spin_orbit_eV": 0.0, "states_at_fermi_level_with_spin_orbit_per_eV_per_atom": 0.23, "dimensions_of_bonding": 3, "is_polar": false, "nearest_neighbours_Å": {"Zr–Sb": 2.98, "Y–Sb": 3.06}, "neighbours": {"Y1": "6 Sb (4 at 3.06 and 2 at 3.12 Å) [octahedron]", "Y2": "6 Sb (2 at 3.06, 2 at 3.07 and 2 at 3.10 Å) [octahedron]", "Y3": "6 Sb (4 at 3.06 and 2 at 3.07 Å) [octahedron]", "Zr": "6 Sb (4 at 2.98 and 2 at 2.99 Å) [octahedron]", "Sb1": "1 Zr at 2.99 Å and 5 Y (2 at 3.06, 2 at 3.07 and 1 at 3.12 Å)", "Sb2": "1 Zr at 2.98 Å and 5 Y (3 at 3.06, 1 at 3.07 and 1 at 3.10 Å)"}, "lowest_mixture_of_other_formulas": [{"formula": "YSb", "space_group": "Fm-3m", "share_of_atoms": 0.833, "formation_energy_eV_per_atom": -1.405, "structure_is_from": "the Materials Project"}, {"formula": "ZrSb", "space_group": "P2_13", "share_of_atoms": 0.167, "formation_energy_eV_per_atom": -0.836, "structure_is_from": "the Materials Project"}], "energy_above_that_mixture_meV_per_atom": 22}, "structure": {"cell": {"a": 7.48, "b": 12.967, "c": 7.485, "beta": 109.48}, "sites": [["Y", "2a", 0, 0, 0], ["Y", "4g", 0, 0.3297, 0], ["Y", "4h", 0, 0.1655, 0.5], ["Zr", "2d", 0, 0.5, 0.5], ["Sb", "4i", 0.2585, 0, 0.7471], ["Sb", "8j", 0.2432, 0.3376, 0.7435]], "relaxed_in": "r²SCAN+rVV10", "before_relaxation": {"source": "a calculated one from the Alexandria database", "space_group": "C2/m", "cell": {"a": 7.521, "b": 13.019, "c": 7.521, "beta": 109.5}, "sites": [["Y", "2a", 0, 0, 0], ["Y", "4g", 0, 0.3292, 0], ["Y", "4h", 0, 0.1652, 0.5], ["Zr", "2d", 0, 0.5, 0.5], ["Sb", "4i", 0.259, 0, 0.7476], ["Sb", "8j", 0.2431, 0.3375, 0.7434]]}}, "notes_on_the_results": {"notes": ["No lower state came from starting with parallel or opposed spins."], "on_the_method": {"known_error": "On compounds with a large volume per atom in our tests, it missed measured formation enthalpies by 0.06 eV per atom and volumes by 1.7% on average. Its competing phases and elements may have used any of our builds. Put on one zero, their energies agreed within 0.13 meV per atom in nine of ten, but about one magnetic run in fifty ended in another state."}}, "run_times": {"relaxation_and_ground_state": ["The learned potential PET-MAD, first guess at the structure, which DFT may not use (12 atoms): 10 s on 4 vCPUs (Intel Xeon).", "r²SCAN+rVV10 single point (12 atoms, 3×3×3 k-mesh, spin-polarised): 14 s on 4 vCPUs (AMD EPYC).", "r²SCAN+rVV10 single point, 11 runs: from 5 s (12 atoms, 96 k-points, light settings) to 38 s (24 atoms, 64 k-points, spin-polarised, light settings) on 16 vCPUs (AMD EPYC), summing to 3.0 min.", "r²SCAN+rVV10 relaxation (12 atoms, 5×5×5 k-mesh, 4 steps): 17 s on 16 vCPUs (AMD EPYC).", "r²SCAN+rVV10 single point with band energies (12 atoms, 135 k-points, bands at 211 k-points): 22 s on 16 vCPUs (AMD EPYC).", "r²SCAN+rVV10 single point with density of states (12 atoms, 4×4×4 k-mesh, 8×8×8 k-mesh for the density of states): 10 s on 16 vCPUs (AMD EPYC).", "r²SCAN+rVV10+SOC single point with density of states (12 atoms, 4×4×4 k-mesh, 8×8×8 k-mesh for the density of states): 47 s on 16 vCPUs (AMD EPYC).", "Together these used 75 vCPU-minutes."]}}